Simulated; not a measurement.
{"formula": "Ba2CrPaS6", "space_group": "P2_1/c", "property": "orbital make-up of the electronic states", "method": {"name": "r²SCAN, with Löwdin's projections of the states", "program": "our DFT code", "known_error": "In our tests on 61 crystals, our DFT code and VASP agreed within 0.05 eV on a centre and 1 point on a share nine times in ten, but another choice of orbitals often changes a share by 10 to 60% of itself, and typically moves a centre by 0.1 eV, or by 0.3 for an early metal's d and 0.7 for a metal's p."}, "notes": ["Our DFT code projects the states on free atoms' orbitals, made orthogonal by Löwdin's method, and our own script averages over energy, so counts and shares are approximate.", "A shell's centre is the mean energy of the middle 80% of its filled states, over all its element's atoms, and its marks are the means around their 10% and 90% points. Its count includes its share of the bonds, so a formally empty shell has one too.", "Energies are from the valence-band top, and states are counted down to −12 eV, or −17 for Ba 5p, Cr 3d, Pa 6d and S 3p. A shell may have gaps between its marks, so its centre is a mean and needn't be a level. Weight in a distant band can pull a mark far out, and the centre too.", "In reality the 5f states of Pa are much changed by spin–orbit coupling and by correlation, which are left out, so their figures are only a rough guide.", "The shares of the highest filled and the lowest empty state are means over any states that are degenerate with them. Those within 0.3 eV can differ, since a flatter band nearby can outweigh that state.", "The rest of the states lies in shells that aren't named, such as most elements' outer s, or in no orbital, as between the atoms. Most metals' empty p shells aren't projected on, so their neighbours' counts and shares take in part of that weight.", "The empty d shell of Ba is projected on for the shares, and not for the counts.", "The d shells of Ba and Pa are wide enough to take in part of the neighbours' states, so their weight in the filled states can be too high.", "These states are calculated without spin–orbit coupling, which would split Ba 5p.", "The remaining notes are on the crystal's structure and ground state.", "Few compounds of Pa have been made, so a missing competing phase is likelier than usual.", "r²SCAN can choose the wrong magnetic order, or give one to a crystal that really has none."], "caution": "The crystal's structure or ground state is in some doubt; see the notes after the results.", "values": {"filled_shells": {"Ba 5p": {"electrons_per_atom": 6.0, "centre_eV": -12.16, "lower_mark_eV": -12.7, "upper_mark_eV": -11.2}, "Cr 3d": {"electrons_per_atom": 4.7, "centre_eV": -2.11, "lower_mark_eV": -4.5, "upper_mark_eV": -0.5}, "Pa 6d": {"electrons_per_atom": 3.0, "centre_eV": null, "lower_mark_eV": null, "upper_mark_eV": -1.6}, "Pa 5f": {"electrons_per_atom": 1.8, "centre_eV": -1.36, "lower_mark_eV": -3.4, "upper_mark_eV": -0.7}, "S 3p": {"electrons_per_atom": 4.8, "centre_eV": -1.97, "lower_mark_eV": -3.7, "upper_mark_eV": -0.4}}, "shares_within_0.3_eV_of_the_valence_band_top_percent": {"S 3p": 84, "Cr 3d": 7, "Ba 5d": 4, "Pa 5f": 1, "the rest": 2}, "shares_within_0.3_eV_of_the_conduction_band_bottom_percent": {"Pa 5f": 62, "Cr 3d": 21, "S 3p": 8, "Pa 6d": 2, "Ba 5d": 2, "the rest": 5}, "shares_of_the_highest_filled_state_percent": {"S 3p": 92, "Ba 5d": 5, "Cr 3d": 1, "the rest": 2}, "shares_of_the_lowest_empty_state_percent": {"Cr 3d": 55, "S 3p": 16, "Pa 6d": 14, "Ba 5d": 2, "the rest": 13}}, "structure": {"cell": {"a": 7.053, "b": 7.015, "c": 12.171, "beta": 125.25}, "sites": [["Ba", "4e", 0.2435, 0.0269, 0.7485], ["Cr", "2a", 0, 0, 0], ["Pa", "2d", 0.5, 0, 0.5], ["S", "4e", 0.1871, 0.2332, 0.4732], ["S", "4e", 0.2389, 0.714, 0.4731], ["S", "4e", 0.292, 0.0017, 0.2401]], "relaxed_in": "r²SCAN", "starting_structure": "a calculated one from the Alexandria database"}, "ground_state": {"method": "r²SCAN", "program": "our DFT code", "energy_above_hull_meV_per_atom": 0, "magnetic_order": "antiferromagnetic"}, "notes_on_the_results": {"notes": ["Part of Pa 6d lies far down, among the s bands, which pull its lower mark down to −12.1 eV, and can pull its centre too, which comes out at −4.47 eV, so neither is given as a value.", "The highest energy at which Ba 5p holds most of the states is −11.91 eV, with no empty range between that and the next filled states.", "The remaining notes are on the crystal's structure and ground state.", "Without a U, the gap in r²SCAN of a compound with moments on an open d shell can be several times too narrow."]}, "run_times": {"this_property": ["Our DFT code, r²SCAN single point with density of states, 2 runs (20 atoms, 48 k-points, 384-point k-mesh for the density of states, spin-polarised): 2.4 to 2.5 min each on 16 vCPUs (AMD EPYC).", "Of these, the runs added for the analysis of the shells (methods run: r²SCAN) used 41 vCPU-minutes.", "Of these, the runs added for the analysis of the band edges (methods run: r²SCAN) used 39 vCPU-minutes.", "A calculation may also rest on runs that weren't added for it."]}}